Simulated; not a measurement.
{"formula": "PtPb", "space_group": "P6_3/mmc", "property": "relaxed structure and ground state", "method": {"name": "rVV10", "program": "VASP 6.6.1", "in_general": "The crystal is relaxed with density functional theory in VASP, a plane-wave PAW code, using rVV10, a nonlocal van der Waals functional, with spin. DFT starts from a learned potential's guess (PET-MAD or PET-OMat) where that lies near the starting structure, and from the starting structure too where the guess goes far. A few collinear magnetic orders are tried wherever a moment survives, and the relaxation keeps the starting symmetry unless such an order lowers it. All this is at 0 K, for perfectly ordered crystals, without zero-point energy, spin–orbit coupling or a Hubbard U. VASP gives the energies, forces and stresses, and our own optimiser moves the atoms and the cell, with the stress corrected for the finite cutoff."}, "structure": {"cell": {"a": 4.44, "c": 5.627}, "sites": [["Pt", "2a", 0, 0, 0], ["Pb", "2c", "1/3", "2/3", 0.25]], "relaxed_in": "rVV10", "starting_structure": "a calculated one from the Materials Project", "before_relaxation": {"space_group": "P6_3/mmc", "cell": {"a": 4.327, "c": 5.525}, "sites": [["Pt", "2a", 0, 0, 0], ["Pb", "2c", "1/3", "2/3", 0.25]]}}, "values": {"volume_Å3_per_atom": 24.02, "density_g_per_cm3": 13.91, "formation_energy_eV_per_atom": -0.211, "band_gap_eV": 0.0, "magnetic_order": "none"}, "notes_on_the_results": {"notes": ["Relaxed PtPb: space group P6_3/mmc, 4 atoms in the primitive cell, 24.02 Å³ per atom, 13.91 g/cm³", "Neighbours: Pt has 2 Pt at 2.81 Å and 6 Pb at 2.92 Å. Pb has 6 Pt at 2.92 Å. The shortest Pb–Pb distance is 3.81 Å.", "Formation energy: −0.211 eV per atom, from fcc Pt (space group Fm-3m) and fcc Pb (space group Fm-3m).", "Magnetism: no moments. No lower state came from starting with parallel spins.", "Band gap (rVV10): none, so it is a metal. The density of states at the Fermi level, averaged over about 0.1 eV, is 0.56 per eV per atom."]}, "run_times": {"this_calculation": ["VASP, rVV10 single point, 3 runs (4 atoms, light settings): from 19 s (4×4×4 k-mesh, spin-polarised) to 39 s (294 k-points, spin-polarised) on 16 vCPUs (AMD EPYC), summing to 86 s.", "The learned potential PET-OMat, finite-difference Hessian to precondition DFT's relaxation, 2 runs (4 atoms): 9 s each on 4 vCPUs (AMD EPYC).", "VASP, rVV10 relaxation, 2 runs (4 atoms, 3 steps): 81 s (294 k-points) and 2.6 min (1,440 k-points) on 16 vCPUs (AMD EPYC).", "VASP, rVV10 single point with band energies (4 atoms, 567 k-points, bands at 114 k-points): 57 s on 16 vCPUs (AMD EPYC).", "Together these used 1.7 vCPU-hours."]}}